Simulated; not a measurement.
{"formula": "Cs4SrPu3O12", "space_group": "Im-3m", "property": "refractive index and optical absorption", "method": {"name": "r²SCAN by independent particles, moved to HSE06's gap, without excitons, local fields, phonons or spin–orbit coupling", "program": "dft", "known_error": "In our test on PbTe, whose gap spin–orbit coupling nearly closes, this method falsely made it a solar cell of 28% efficiency."}, "notes": ["Spin–orbit coupling, which is left out, splits a partly filled f shell, and may change the gap and this spectrum markedly.", "The onsets share the error of HSE06's gap. We have no test on such magnets, and in our tests on four magnetic dioxides of actinides HSE06 missed the measured gap by 0.3 eV on average.", "Coordinates of k are in the reciprocal axes of the conventional cell.", "The remaining notes are on the crystal's structure and ground state.", "A partly filled 5f shell has several states in r²SCAN, and a calculation can end in one that is up to 0.1 eV per atom above the lowest, with another gap and another ranking of the magnetic orders.", "r²SCAN puts the filled 5f levels of plutonium too high and the empty ones too low, so the real gap may be much wider than r²SCAN's, as it was by 1.5 to 2 eV in our tests of three dioxides.", "The ground state's two gaps alone don't show whether spin–orbit coupling has inverted the bands.", "With spin–orbit coupling a gap in r²SCAN is usually too narrow, unless the bands are inverted, so it needn't be nearer the real one than the gap without.", "r²SCAN can choose the wrong magnetic order, or give one to a crystal that really has none."], "caution": "Some of these results are doubtful; see the notes after them.", "structure": {"cell": {"a": 8.84}, "sites": [["Cs", "8c", 0.25, 0.25, 0.25], ["Sr", "2a", 0, 0, 0], ["Pu", "6b", 0, 0.5, 0.5], ["O", "12d", 0.25, 0, 0.5], ["O", "12e", 0.2858, 0, 0]], "relaxed_in": "r²SCAN", "starting_structure": "a calculated one from the Alexandria database"}, "values": {"refractive_index_at_long_wavelengths": 2.31, "electronic_permittivity": 5.32, "refractive_index_at_589_nm": 3.4, "abbe_number": null, "onset_of_direct_absorption_at_1_per_μm_eV": 2.06, "onset_above_band_gap_eV": 0.21, "onset_of_direct_absorption_at_10_per_μm_eV": 2.09, "direct_absorption_at_589_nm_per_μm": 13, "efficiency_of_an_ideal_solar_cell_0.5_μm_thick_by_direct_absorption_percent": 18.8}, "ground_state": {"method": "r²SCAN", "program": "dft", "energy_above_hull_meV_per_atom": 34, "magnetic_order": "ferromagnetic"}, "notes_on_the_results": {"notes": ["Spin–orbit coupling takes much of r²SCAN's gap, so this spectrum, which lacks it, may be far from the real one.", "Every transition is moved up by 1.52 eV, which makes the least direct gap 2.06 eV, as in HSE06. The band gap in HSE06 is 1.85 eV, and without phonons nothing is absorbed between the two.", "The transition across r²SCAN's least direct gap, at a point near k = (0.5, 0.5, 0.29), is weak: its Kane energy 2|p|²/m is 0.06 eV, as a mean over polarisations. The first transition at that point whose mean Kane energy is 1 eV or more lies 2.84 eV higher. But absorption is strong just above that gap, so the transition across the least direct gap doesn't describe the edge.", "Up to 9 eV, the mean ε₂, smoothed by 0.1 eV, has 6 peaks, of which the lowest in energy and the most prominent are 6.3 at 2.3 eV, 3.4 at 4.6 eV, 4.2 at 5.8 eV and 4.0 at 6.5 eV.", "Light of 589 nm lies above the direct gap, so the index there is the real part of a complex one, which we haven't tested and which can change fast with the wavelength. The index doesn't rise from 656 nm to 486, where it is 2.76 and 2.08, so it has no Abbe number.", "Sunlight (AM1.5G) offers 18.2 mA/cm² above the band gap of 1.85 eV, of which a film 500 nm thick on a mirror, with no reflection at its front, absorbs 13.3 by direct transitions. With only the radiative loss of a perfect absorber with that gap, a film's efficiency would be 18.8%. That is as uncertain as the absorption near the edge.", "The shift exceeds the gap that it corrects, so the strength of the absorption near the edge is uncertain. Where that absorption is strong, the index is uncertain too, even at long wavelengths. In a magnet one shift for all transitions is crude, and those within an ion's own shell, which colour many such crystals, are missing. With Pu, spin–orbit coupling could lower the edge by anything from almost nothing to about 1.2 eV, and no value from this spectrum is corrected for that. If p, d or f levels of Pu form a band edge, spin–orbit coupling mixes them, which can brighten a weak or forbidden transition, though not one that parity forbids. r²SCAN misplaces the f levels of Pu, so the transitions from or to them are unreliable.", "The remaining notes are on the crystal's structure and ground state.", "The ground state's moments on plutonium are the spins alone, without the orbital moments that spin–orbit coupling brings. The real moments on plutonium, and their order, may be quite different, or they may vanish."]}, "run_times": {"this_property": ["HSE06 single point with band energies, 2 runs (20 atoms, 3×3×3 k-mesh, bands at 4 k-points, spin-polarised): 4.6 to 5.0 min each on 16 vCPUs (Intel Xeon).", "PBEsol+U single point, 2 runs (20 atoms, 2×2×2 k-mesh, spin-polarised): 14 to 15 s each on 4 vCPUs (Intel Xeon).", "PBEsol+U search for the lowest filling of the orbitals (20 atoms, 2×2×2 k-mesh, spin-polarised, light settings): 3.7 min on 4 vCPUs (Intel Xeon).", "r²SCAN single point with independent-particle optics, 2 runs (20 atoms, 256 k-points, spin-polarised): 56 s (1 k-point for the optics, 69 empty bands) and 8.9 min (111 empty bands, k·p interpolation between the k-points) on 16 vCPUs (Intel Xeon).", "Together these used 5.5 vCPU-hours."]}}